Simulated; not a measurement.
{"formula": "Ti2Ni2AlSb", "space_group": "I-42d", "property": "spin–orbit splittings at the band edges", "method": {"name": "r²SCAN with spin–orbit coupling", "program": "dft", "known_error": "In our tests on 11 semiconductors with no atom heavier than tellurium, r²SCAN's split-off energies were typically 5% under the measured ones (in Carrier and Wei, arXiv:cond-mat/0403409), while its gaps are usually too narrow, and its spin splittings have had only one test against measurement (Sakano et al., arXiv:1205.3005)."}, "notes": ["The bands, and so the gap, were made self-consistent with spin–orbit coupling, with no atom moved.", "Coordinates of k are in the reciprocal axes of the conventional cell.", "The remaining notes are on the crystal's structure and ground state.", "In an intermetallic compound, boride, carbide or silicide of a transition metal, the gap in r²SCAN can be too wide as well as too narrow."], "values": {"r²SCAN_gap_without_the_coupling_eV": 0.69, "r²SCAN_gap_with_the_coupling_eV": 0.69, "valence_top_at": "near k = (0.17, 0.17, 0)", "conduction_bottom_at": "Γ", "valence_spin_splitting_meV": 5, "conduction_spin_splitting_meV": 0, "conduction_spin_splitting_coefficient_α_eV_Å": 0.1}, "structure": {"cell": {"a": 5.797, "c": 11.597}, "sites": [["Ti", "8c", 0, 0, 0.2432], ["Ni", "8d", 0.2422, 0.25, 0.125], ["Al", "4a", 0, 0, 0], ["Sb", "4b", 0, 0, 0.5]], "relaxed_in": "r²SCAN", "starting_structure": "a calculated one from the Open Quantum Materials Database"}, "ground_state": {"method": "r²SCAN", "program": "dft", "energy_above_hull_meV_per_atom": 0, "magnetic_order": "none"}, "notes_on_the_results": {"notes": ["Without the coupling, neither edge is a threefold level that lies clear of the other bands, so no split-off energy is given.", "Spins at the valence edge: the band's two branches lie 4.6 meV apart. The edge is a valley away from the k-points at which time reversal makes them meet, so it has no linear coefficient.", "Spins at the conduction edge: the band's two branches lie within 1 meV of each other. Near Γ they part by 2αk, with a linear coefficient α of 0.10 eV Å across [0 0 1] and next to nothing along it. The spins turn the opposite way to k as k goes round the point, in Dresselhaus's pattern. Their component along any one axis makes up at most 50% of their squared length, with each direction of k weighted by its splitting squared. Rashba's pattern makes up 0% of the spins' squared length, with the same weights."]}, "run_times": {"this_property": ["r²SCAN+SOC single point with band energies (12 atoms, 75 k-points, with a search for the band edges over many further k-points): 41 s on 16 vCPUs (AMD EPYC)."]}}